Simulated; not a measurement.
{"series": "A molecule breaks one of a surface atom's bonds (the proton's relay: none; the surface: amorphous Si₃N₄ with 4.3 NH₂ and 4.3 NH per nm²; the site: 2; the bond: to *NH (a back bond); the atom's end groups: (NH₂); the atom's bonds to the solid: 3)", "what_changes": "the etchant", "about": "These values are gathered from the members' own records, and the series may have further members that aren't given here. A pair of members is compared in the methods that have both. The methods disagree on it if two put it in opposite orders, each by more than any stated margin, and it's otherwise too close to tell if one is within that margin. Signs are counted likewise. A percentage is null where the mean size is within the margin. Agreement between methods doesn't show that they're right.", "quantities": [{"quantity": "the adsorption energy, in eV", "methods_and_checks": ["Plane-wave PAW DFT on slabs in VASP 6.6.1, with no zero-point terms. A learned potential proposed the structures, r²SCAN+rVV10 converged them, and any other method is a single point on those. Where 17 saddles from the same search were set against experiments, mostly for small molecules on silicon and metals, r²SCAN+rVV10's energy from the gas was off by 0.38 eV on average (70% of their mean size), and too low in 16. Against seven measured activation energies of eliminations from silanes, halodisilanes and germanes in the gas, r²SCAN+rVV10 with zero-point terms was off by 0.18 eV on average (8%), and missed our mark on the changes between like reactions (0.28 eV off, or about 100% of their mean size). On those molecules ωB97M-V (7%) and CCSD(T) (5%) met our marks. The highest step of one atom's removal didn't predict the measured activation energies of eight whole etches of Si and SiO₂, and missed our mark. Three of those, all by halogens or their atoms, had a stage for which no path to a stable product was found, and the other five were off by 0.8 eV on average (about 80%). These checks, and any counts of repeated searches, are from calculations in our DFT code, another code. The quickest 26 of 28 steps that were searched afresh in both codes had the same sort of outcome, though in one a search found only a part of the path. Their r²SCAN+rVV10 barriers and other energies differed by a mean 0.018 eV (under 2%), and by at most 0.05 eV but for two reaction energies (0.13 and 0.28 eV), whose searches probably found different products. The other 2 weren't compared. RPBE has no dispersion term, so can put a state that dispersion binds, as it does a large adsorbed molecule, far too high. The methods' agreement is therefore also counted without it."], "members": [{"member": "HF", "note": "Its own record lists a doubt. The bond may stay as a dative one, so this is an addition across it.", "r²SCAN+rVV10": -0.95, "HSE06-D3(BJ)": -0.9, "rev-vdW-DF2": -0.9, "RPBE": -0.57}, {"member": "H₂O", "note": "Its own record lists a doubt.", "r²SCAN+rVV10": -0.73, "HSE06-D3(BJ)": -0.69, "rev-vdW-DF2": -0.67, "RPBE": -0.23}], "agreement": {"margin": 0.03, "all methods but RPBE": {"on_each_member's_sign": {"agree": 2, "disagree": 0}, "on_each_pair's_order": {"agree": 1, "disagree": 0}}, "all methods": {"on_each_member's_sign": {"agree": 2, "disagree": 0}, "on_each_pair's_order": {"agree": 1, "disagree": 0}}, "HSE06-D3(BJ) against r²SCAN+rVV10": {"on_each_member's_sign": {"agree": 2, "disagree": 0}, "on_each_pair's_order": {"agree": 1, "disagree": 0}, "mean_difference": 0.045, "mean_absolute_difference_as_percent_of_the_mean_size": 5.4, "mean_absolute_difference_in_changes_between_members_as_percent_of_their_mean_size": 4.5}, "rev-vdW-DF2 against r²SCAN+rVV10": {"on_each_member's_sign": {"agree": 2, "disagree": 0}, "on_each_pair's_order": {"agree": 1, "disagree": 0}, "mean_difference": 0.055, "mean_absolute_difference_as_percent_of_the_mean_size": 6.5, "mean_absolute_difference_in_changes_between_members_as_percent_of_their_mean_size": 4.5}, "RPBE against r²SCAN+rVV10": {"on_each_member's_sign": {"agree": 2, "disagree": 0}, "on_each_pair's_order": {"agree": 1, "disagree": 0}, "mean_difference": 0.44, "mean_absolute_difference_as_percent_of_the_mean_size": 52.4, "mean_absolute_difference_in_changes_between_members_as_percent_of_their_mean_size": 54.5}}}]}